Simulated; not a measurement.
{"formula": "SmYb4O(BO3)3", "space_group": "Cm", "property": "Bader charges", "method": {"name": "r²SCAN, with Bader's analysis of the density", "program": "our DFT code", "known_error": "In our tests on ten compounds of lanthanides with 4f in the core, our DFT code's charge on the lanthanide was 0.03 to 0.08 e higher than VASP's, and no other element's differed by more."}, "notes": ["Sites are numbered by element in the order of the structure's list, and are given only where an element's atoms differ by 0.05 e or more.", "A Bader charge is not an oxidation state: in a salt it's usually smaller, and in an alloy it also counts how the atoms share the space.", "Our own script averages the atoms' charges, and gives any maximum of the density on a bond between two like atoms of a non-metal or metalloid to those atoms.", "The values leave out spin–orbit coupling.", "The remaining notes are on the crystal's structure and ground state.", "Sm is calculated as trivalent, with its 4f electrons held in the core, so their moment and levels are left out. Its PAW file is pslibrary's, regenerated with an added f projector that was set by agreement with VASP.", "r²SCAN binds trivalent Yb too weakly, by about 0.6 eV for each Yb atom beyond its usual error, and divalent YbCl₂ by 0.4, in our tests against measurement.", "r²SCAN puts ytterbium's filled 4f states too high, so the real gap may be much wider than r²SCAN's.", "The ground state's values with spin–orbit coupling are our DFT code's without it, plus the changes that VASP finds in r²SCAN, since our DFT code can't add it with our PAW files that hold 4f electrons in the core."], "structure": {"cell": {"a": 8.087, "b": 16.012, "c": 3.613, "beta": 101.5}, "sites": [["Sm", "2a", 0.0014, 0, 0.0018], ["Yb", "4b", 0.1424, 0.3887, 0.3283], ["Yb", "4b", 0.2624, 0.1822, 0.6536], ["B", "2a", 0.378, 0, 0.7004], ["B", "4b", 0.4496, 0.3051, 0.0862], ["O", "2a", 0.2041, 0, 0.6053], ["O", "2a", 0.8237, 0, 0.4209], ["O", "4b", 0.0881, 0.144, 0.0772], ["O", "4b", 0.2919, 0.327, 0.8863], ["O", "4b", 0.4639, 0.075, 0.7494], ["O", "4b", 0.4693, 0.2318, 0.2884]], "relaxed_in": "r²SCAN", "starting_structure": "a guess, made by putting other elements into another crystal's structure, and relaxing or resizing it with learned potentials"}, "values": {"mean_charges_e": {"Sm": 2.18, "Yb": 1.67, "B": 2.38, "O": -1.6}, "charges_of_unlike_sites_e": {"O1": -1.61, "O2": -1.47, "O3": -1.6, "O4": -1.62, "O5": -1.62, "O6": -1.62}, "mean_basin_volumes_Å3": {"Sm": 15.9, "Yb": 14.7, "B": 1.7, "O": 14.9}}, "ground_state": {"method": "r²SCAN", "program": "our DFT code", "energy_above_hull_meV_per_atom": 49, "magnetic_order_without_the_4f_moments_of_Sm": "none"}, "run_times": {"this_property": ["Our DFT code, r²SCAN single point with Bader charges (18 atoms, 400 k-points): 98 s on 16 vCPUs (Intel Xeon)."]}}